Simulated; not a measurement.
{"material": "amorphous SiO₂/largely crystalline HfO₂ with an oxide layer of 75% Zr and 25% Y", "family": "dipole layers between amorphous silica and largely crystalline hafnia", "design": {"dopant": "Y", "codopant": "Zr", "share": 75}, "added_cations_1e14_per_cm2": {"Y": 1.81, "Zr": 5.44}, "method": "Learned potentials made this structure. NEP89 quenched the two films, and PET-MAD relaxed them, and then, with every mass set to 25 u, melted the middle of the stack at 5000 K, held it at 3200 K for 4.5 ps, cooled it to 1400 K in 9 ps and then to 100 K, and relaxed it. r²SCAN at 500 eV (PAW, Γ point, dipole correction) then relaxed it for up to 12 steps, towards 0.12 eV/Å. Atoms tagged 0 stayed where the potentials put them, and those tagged 2 moved as one body. The undoped stacks' and crystalline oxides' values were calculated beforehand in the DFT code, with the same PAW files. A threshold shift is the vacuum step of a blank, which is the same stack with a layer of HfO₂, less this stack's.", "check_against_measurements": "This method missed its check: for six elements, differences between mean shifts were 0.32 V off, where 0.25 was allowed and predicting no change gives 0.44. That supports a large change's direction, and not its size. The other quantities are unchecked. Measured with Y alone, in other stacks: −0.14 V for 0.1 nm of its oxide, and −0.22 V for 0.7 nm (Zheng et al., IEEE Transactions on Electron Devices, 2022). No measured shift was compared for Zr.", "limits": "There is no silicon channel, gate metal or fixed charge, and the layer was put at the interface by hand. The potentials have no explicit long-range electrostatics. PET-MAD's energies favour large dipoles more than r²SCAN's do, so it probably exaggerates differences between layers. The slab's free faces can set its gap. The melt's height is fixed by an assumed volume for each oxide, which the added thickness mostly repeats.", "note": "This is one small glass. Its step scatters from glass to glass by 0.6 to 1.2 V, depending on the layer, so only the mean of many is a prediction. A state's shares are as the DFT code divides it among the atoms, and another division would give other shares.", "zero_of_the_shifts": "The blank only adds HfO₂ to HfO₂, which should shift nothing, yet its vacuum step lies 0.26 ± 0.05 V from that of the stack with no layer, for an unknown cause. So the zero of these shifts is unsure by about that much, and those from the blank were mostly more negative than the measured ones. This layer's mean shift is negative from the blank and positive from the stack with no layer, so the calculation doesn't show which way it moves a threshold.", "threshold_shift_of_all_cells_V": {"mean": -0.12, "standard_error": 0.061, "cells": 127, "mean_from_the_stack_with_no_layer": 0.141}, "r2SCAN": {"vacuum_step_hafnia_less_silica_eV": -1.551, "slab_gap_eV": 4.113, "highest_filled_state_shares": {"O": 0.94, "Si": 0.03, "Hf": 0.0, "Zr": 0.01, "Y": 0.02}, "lowest_empty_state_shares": {"O": 0.34, "Si": 0.01, "Hf": 0.15, "Zr": 0.5, "Y": 0.0}, "threshold_shift_V": -0.226, "largest_force_left_eV_per_angstrom": 0.119, "dopants": {"Y": {"effective_coordination_number": 4.27, "oxygen_bond_angstrom": 2.2, "share_of_its_oxygens_on_Si": 0.8, "share_of_its_oxygens_on_Hf": 0.2}, "Zr": {"effective_coordination_number": 5.02, "oxygen_bond_angstrom": 2.078, "share_of_its_oxygens_on_Si": 0.38, "share_of_its_oxygens_on_Hf": 0.69}}, "Si_O_Si_bridges": 38, "oxygens_on_one_Si": 20, "O_O_bonds": 0}, "structure_from_the_learned_potentials": {"cell_angstrom": [10.5, 10.5, 30.0], "elements": "O O Si O Si Si Si O O O O Si O O O O O O O Si O Si O Si O Si Si O O Si O Si O O O O O Si O O Si O Si Si O O Si O O O O Si Si O O O Si O Si O O O O O O O O Si O Si Si O O O O O Hf O O Hf Hf Hf O O Hf O O O O O Hf O O Hf Hf Hf Hf O O O O O Hf O Hf O O O Hf O O O O O O O Hf Hf Hf Hf Hf O Hf Hf O O O O O O Hf O O Hf O O O Hf O O Hf O O O O O O Zr O O O O O Zr Y O O Zr Zr O Y Zr O O O O Zr", "tags": "10101110010010010110101010010010010000111011101000000100111001110110001011212111111121122221121212111121122121122222111111212111111121111221111111111111111111111111111", "positions_angstrom": [[3.546, 1.549, 10.327], [4.858, 1.587, 7.862], [4.983, 6.897, 9.739], [4.294, 5.002, 6.94], [0.511, 3.546, 11.672], [3.521, 2.527, 11.625], [3.61, 7.915, 18.347], [9.667, 4.363, 6.344], [8.791, 8.791, 8.488], [4.675, 3.626, 11.823], [9.619, 6.216, 8.008], [8.195, 3.984, 6.965], [4.134, 5.947, 10.71], [8.882, 0.385, 5.393], [7.023, 5.058, 6.609], [10.195, 3.298, 10.286], [2.601, 3.229, 6.128], [8.878, 0.473, 14.889], [7.574, 2.433, 10.846], [2.325, 1.642, 6.229], [2.207, 3.584, 11.576], [7.65, 1.052, 6.239], [5.216, 1.596, 15.215], [9.894, 7.629, 8.744], [3.499, 1.679, 13.007], [5.708, 5.776, 7.197], [1.197, 8.036, 6.468], [9.445, 6.977, 13.154], [0.794, 8.129, 8.066], [0.125, 5.529, 6.914], [5.683, 8.096, 10.584], [8.999, 10.402, 8.494], [2.305, 1.253, 7.832], [2.386, 7.222, 12.48], [0.942, 1.291, 5.487], [7.701, 0.554, 7.791], [5.988, 5.991, 8.785], [3.509, 1.893, 8.739], [3.831, 9.345, 12.07], [6.075, 0.126, 11.4], [9.135, 6.638, 14.721], [0.524, 9.231, 5.616], [5.428, 9.169, 11.808], [3.791, 2.16, 14.545], [0.57, 2.662, 16.041], [8.339, 3.732, 8.562], [2.313, 8.866, 12.454], [3.242, 3.494, 8.749], [4.696, 9.592, 7.305], [5.389, 7.23, 6.535], [7.774, 2.646, 6.186], [4.857, 0.524, 6.604], [4.173, 8.086, 7.213], [6.093, 8.6, 13.176], [3.883, 7.493, 8.707], [3.593, 0.827, 5.62], [8.811, 2.645, 9.746], [3.46, 3.719, 14.755], [9.527, 6.193, 11.675], [1.544, 5.079, 7.574], [6.196, 0.616, 5.706], [8.63, 0.079, 12.004], [6.32, 4.174, 18.352], [9.851, 7.187, 10.373], [0.556, 6.672, 5.848], [9.204, 1.042, 9.635], [0.307, 5.148, 11.957], [10.387, 0.167, 5.973], [2.803, 8.039, 6.352], [2.924, 4.26, 7.344], [7.378, 1.018, 11.82], [10.269, 0.291, 7.584], [5.109, 2.798, 21.222], [8.578, 1.026, 21.778], [6.13, 4.54, 22.783], [3.711, 3.173, 17.482], [1.855, 6.287, 23.76], [5.081, 6.32, 21.301], [4.98, 5.967, 13.369], [1.836, 5.912, 19.672], [7.124, 4.882, 16.427], [4.504, 10.456, 16.465], [6.816, 3.888, 14.699], [8.565, 8.089, 21.786], [9.54, 1.038, 23.538], [3.637, 6.289, 18.353], [10.352, 9.669, 19.655], [6.128, 1.04, 22.79], [8.326, 2.788, 23.884], [3.184, 8.038, 23.721], [7.018, 6.293, 22.165], [5.514, 1.039, 18.202], [4.995, 8.759, 18.066], [1.855, 9.784, 23.764], [4.096, 8.042, 21.868], [7.018, 2.789, 22.165], [1.642, 2.82, 20.152], [8.324, 6.282, 23.88], [7.406, 2.528, 20.139], [4.246, 8.736, 15.446], [1.799, 9.233, 14.014], [0.197, 6.976, 19.533], [9.542, 4.538, 23.525], [6.724, 10.179, 16.301], [4.916, 2.835, 18.996], [3.18, 1.036, 23.711], [0.103, 2.78, 22.822], [7.624, 9.813, 20.186], [7.018, 9.79, 22.168], [8.449, 4.426, 21.726], [3.05, 8.295, 19.867], [8.323, 9.784, 23.891], [0.102, 6.286, 22.824], [0.102, 9.784, 22.833], [6.127, 8.04, 22.792], [0.815, 4.533, 24.598], [4.119, 4.579, 21.898], [4.131, 1.02, 21.927], [6.715, 9.92, 18.43], [8.107, 4.377, 19.546], [1.56, 8.055, 15.609], [0.977, 1.421, 18.639], [9.54, 8.038, 23.534], [9.054, 7.974, 19.754], [3.182, 4.54, 23.71], [8.127, 8.404, 17.953], [8.177, 3.028, 16.572], [2.604, 9.843, 21.828], [0.462, 9.938, 16.392], [2.292, 6.254, 15.358], [1.468, 1.076, 16.76], [5.088, 9.782, 21.283], [0.815, 1.038, 24.607], [9.367, 1.126, 19.813], [2.297, 8.181, 17.427], [1.191, 9.642, 11.635], [9.717, 3.148, 19.056], [1.854, 2.785, 23.758], [0.814, 8.033, 24.605], [0.691, 1.196, 20.929], [1.853, 10.256, 19.796], [0.882, 4.533, 20.64], [8.166, 5.346, 11.59], [2.688, 2.798, 21.975], [5.237, 5.777, 16.18], [9.51, 5.195, 15.339], [0.17, 2.4, 12.712], [5.544, 7.385, 14.66], [2.646, 6.311, 21.795], [3.391, 4.168, 19.953], [2.956, 0.044, 17.792], [1.416, 4.871, 17.836], [7.527, 6.778, 15.169], [8.951, 9.664, 16.424], [6.681, 4.111, 12.531], [7.698, 6.335, 20.197], [7.066, 1.898, 13.164], [3.35, 4.964, 16.566], [3.32, 5.497, 12.383], [9.954, 7.827, 15.536], [10.446, 0.284, 13.0], [7.324, 1.812, 15.212], [8.582, 0.487, 17.982], [2.948, 1.021, 15.387], [8.625, 5.327, 17.81], [3.287, 1.309, 20.036], [10.161, 4.074, 17.034]]}, "structure_after_r2SCAN": {"cell_angstrom": [10.5, 10.5, 30.0], "elements": "O O Si O Si Si Si O O O O Si O O O O O O O Si O Si O Si O Si Si O O Si O Si O O O O O Si O O Si O Si Si O O Si O O O O Si Si O O O Si O Si O O O O O O O O Si O Si Si O O O O O Hf O O Hf Hf Hf O O Hf O O O O O Hf O O Hf Hf Hf Hf O O O O O Hf O Hf O O O Hf O O O O O O O Hf Hf Hf Hf Hf O Hf Hf O O O O O O Hf O O Hf O O O Hf O O Hf O O O O O O Zr O O O O O Zr Y O O Zr Zr O Y Zr O O O O Zr", "tags": "10101110010010010110101010010010010000111011101000000100111001110110001011212111111121122221121212111121122121122222111111212111111121111221111111111111111111111111111", "positions_angstrom": [[3.549, 1.557, 10.316], [4.858, 1.587, 7.862], [4.991, 6.903, 9.73], [4.294, 5.002, 6.94], [0.542, 3.598, 11.607], [3.548, 2.604, 11.553], [3.717, 8.107, 18.126], [9.667, 4.363, 6.344], [8.791, 8.791, 8.488], [4.704, 3.689, 11.741], [9.619, 6.216, 8.008], [8.195, 3.984, 6.965], [4.149, 5.986, 10.724], [8.882, 0.385, 5.393], [7.023, 5.058, 6.609], [10.252, 3.334, 10.21], [2.601, 3.229, 6.128], [8.97, 0.636, 14.729], [7.622, 2.475, 10.8], [2.325, 1.642, 6.229], [2.225, 3.633, 11.527], [7.65, 1.052, 6.239], [5.277, 1.77, 15.098], [9.894, 7.629, 8.744], [3.548, 1.747, 12.922], [5.708, 5.776, 7.197], [1.197, 8.036, 6.468], [9.487, 7.107, 13.014], [0.794, 8.129, 8.066], [0.125, 5.529, 6.914], [5.759, 8.114, 10.493], [8.999, 10.402, 8.494], [2.305, 1.253, 7.832], [2.363, 7.305, 12.318], [0.942, 1.291, 5.487], [7.701, 0.554, 7.791], [5.988, 5.991, 8.785], [3.509, 1.893, 8.739], [3.896, 9.377, 11.914], [6.105, 0.186, 11.234], [9.207, 6.769, 14.575], [0.524, 9.231, 5.616], [5.492, 9.226, 11.669], [3.866, 2.315, 14.415], [0.676, 2.826, 15.842], [8.339, 3.732, 8.562], [2.357, 8.942, 12.24], [3.242, 3.494, 8.749], [4.696, 9.592, 7.305], [5.389, 7.23, 6.535], [7.774, 2.646, 6.186], [4.857, 0.524, 6.604], [4.173, 8.086, 7.213], [6.188, 8.721, 13.043], [3.883, 7.493, 8.707], [3.593, 0.827, 5.62], [8.861, 2.659, 9.714], [3.521, 3.886, 14.542], [9.566, 6.235, 11.61], [1.544, 5.079, 7.574], [6.196, 0.616, 5.706], [8.622, 0.099, 11.952], [6.418, 4.358, 18.161], [9.908, 7.229, 10.345], [0.556, 6.672, 5.848], [9.241, 1.055, 9.621], [0.329, 5.19, 11.913], [10.387, 0.167, 5.973], [2.803, 8.039, 6.352], [2.924, 4.26, 7.344], [7.387, 1.056, 11.744], [10.269, 0.291, 7.584], [5.247, 3.047, 20.981], [8.708, 1.249, 21.546], [6.263, 4.787, 22.542], [3.793, 3.353, 17.258], [1.988, 6.534, 23.519], [5.215, 6.565, 21.061], [5.011, 6.122, 13.277], [1.942, 6.145, 19.443], [7.19, 5.029, 16.251], [4.565, 10.622, 16.306], [6.873, 4.002, 14.556], [8.693, 8.325, 21.55], [9.673, 1.285, 23.297], [3.766, 6.481, 18.153], [10.481, 9.892, 19.428], [6.262, 1.287, 22.549], [8.459, 3.035, 23.643], [3.318, 8.285, 23.48], [7.151, 6.539, 21.924], [5.6, 1.232, 17.992], [5.09, 8.967, 17.847], [1.988, 10.031, 23.522], [4.233, 8.286, 21.632], [7.152, 3.036, 21.924], [1.743, 3.062, 19.926], [8.457, 6.529, 23.639], [7.561, 2.734, 19.916], [4.299, 8.913, 15.262], [1.85, 9.37, 13.789], [0.303, 7.203, 19.288], [9.675, 4.785, 23.284], [6.814, 10.362, 16.101], [4.981, 3.021, 18.78], [3.314, 1.283, 23.47], [0.237, 3.027, 22.58], [7.764, 10.042, 19.954], [7.152, 10.037, 21.927], [8.576, 4.668, 21.485], [3.15, 8.501, 19.638], [8.457, 10.031, 23.65], [0.236, 6.532, 22.583], [0.236, 10.031, 22.592], [6.261, 8.287, 22.551], [0.948, 4.78, 24.357], [4.243, 4.826, 21.657], [4.264, 1.272, 21.694], [6.824, 10.135, 18.217], [8.227, 4.596, 19.319], [1.671, 8.199, 15.383], [1.072, 1.645, 18.435], [9.674, 8.285, 23.292], [9.17, 8.201, 19.527], [3.316, 4.787, 23.469], [8.21, 8.599, 17.744], [8.294, 3.196, 16.403], [2.748, 10.085, 21.593], [0.555, 10.06, 16.177], [2.41, 6.399, 15.081], [1.504, 1.219, 16.568], [5.223, 10.029, 21.03], [0.948, 1.285, 24.366], [9.485, 1.346, 19.573], [2.404, 8.308, 17.191], [1.27, 9.746, 11.398], [9.852, 3.376, 18.84], [1.987, 3.032, 23.517], [0.947, 8.279, 24.364], [0.813, 1.433, 20.717], [1.968, 10.481, 19.589], [0.99, 4.783, 20.425], [8.212, 5.394, 11.509], [2.824, 3.043, 21.741], [5.317, 5.94, 16.016], [9.633, 5.321, 15.121], [0.162, 2.456, 12.638], [5.609, 7.534, 14.526], [2.778, 6.553, 21.561], [3.494, 4.396, 19.719], [2.997, 0.195, 17.633], [1.526, 5.068, 17.618], [7.612, 6.909, 15.033], [9.054, 9.791, 16.213], [6.712, 4.167, 12.398], [7.827, 6.565, 19.963], [7.038, 1.937, 13.072], [3.43, 5.153, 16.382], [3.313, 5.58, 12.416], [10.052, 7.95, 15.362], [10.508, 0.326, 12.804], [7.406, 1.93, 15.094], [8.699, 0.673, 17.757], [3.016, 1.196, 15.268], [8.723, 5.518, 17.584], [3.416, 1.571, 19.796], [10.253, 4.235, 16.816]]}, "run_times": ["melt and quench of 2 cells with the learned potential PET-MAD, 64 runs (167 atoms): 2,131 to 6,857 s each on 4 vCPUs (AMD EPYC, Intel Xeon).", "r²SCAN relaxation, 127 runs (167 atoms): 118 to 1,053 s each on 16 vCPUs (AMD EPYC, Intel Xeon).", "HSE06 single point, 4 runs (167 atoms): 379 to 1,100 s each on 16 vCPUs (AMD EPYC)."]}